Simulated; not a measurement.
{"material": "amorphous SiO₂/largely crystalline HfO₂ with an oxide layer of 50% Dy and 50% Y", "family": "dipole layers between amorphous silica and largely crystalline hafnia", "design": {"dopant": "Dy", "codopant": "Y", "share": 50}, "added_cations_1e14_per_cm2": {"Dy": 3.63, "Y": 3.63}, "method": "Learned potentials made this structure. NEP89 quenched the two films, and PET-MAD relaxed them, and then, with every mass set to 25 u, melted the middle of the stack at 5000 K, held it at 3200 K for 4.5 ps, cooled it to 1400 K in 9 ps and then to 100 K, and relaxed it. r²SCAN in our DFT code at 500 eV (PAW, Γ point, dipole correction) then relaxed it for up to 12 steps, towards 0.12 eV/Å. Atoms tagged 0 stayed where the potentials put them, and those tagged 2 moved as one body. The undoped stacks' and crystalline oxides' values were calculated beforehand in our DFT code, with the same PAW files. A threshold shift is the vacuum step of a blank, which is the same stack with a layer of HfO₂, less this stack's. The learned potential is poor for open 4f shells, so it melted Y in place of Dy, and only the DFT relaxation tells the two apart. There Dy is trivalent, with its 4f electrons held in the core, so their levels are left out of the gap.", "check_against_measurements": "This method missed its check: for six elements, differences between mean shifts were 0.32 V off, where 0.25 was allowed and predicting no change gives 0.44. That supports a large change's direction, and not its size. The other quantities are unchecked. Measured with Dy alone, in other stacks: about −0.25 V from a 1 nm cap, of which an unknown share reached the interface (Van Elshocht et al., Journal of Vacuum Science and Technology B 27, 209, 2009). Measured with Y alone, in other stacks: −0.14 V for 0.1 nm of its oxide, and −0.22 V for 0.7 nm (Zheng et al., IEEE Transactions on Electron Devices, 2022).", "limits": "There is no silicon channel, gate metal or fixed charge, and the layer was put at the interface by hand. The potentials have no explicit long-range electrostatics. PET-MAD's energies favour large dipoles more than r²SCAN's do, so it probably exaggerates differences between layers. The slab's free faces can set its gap. The melt's height is fixed by an assumed volume for each oxide, which the added thickness mostly repeats.", "note": "This is one small glass. Its step scatters from glass to glass by 0.6 to 1.2 V, depending on the layer, so only the mean of many is a prediction. A state's shares are as our DFT code divides it among the atoms, and another division would give other shares.", "caution": "Some of these results are doubtful; see the notes after them.", "zero_of_the_shifts": "The blank only adds HfO₂ to HfO₂, which should shift nothing, yet its vacuum step lies 0.26 ± 0.05 V from that of the stack with no layer, for an unknown cause. So the zero of these shifts is unsure by about that much, and those from the blank were mostly more negative than the measured ones.", "threshold_shift_of_all_cells_V": {"mean": -0.301, "standard_error": 0.07, "cells": 128, "mean_from_the_stack_with_no_layer": -0.036}, "r2SCAN": {"vacuum_step_hafnia_less_silica_eV": -0.209, "slab_gap_eV": 3.958, "highest_filled_state_shares": {"Si": 0.0, "O": 0.96, "Hf": 0.04, "Dy": 0.0, "Y": 0.0}, "lowest_empty_state_shares": {"Si": 0.06, "O": 0.56, "Hf": 0.14, "Dy": 0.19, "Y": 0.05}, "threshold_shift_V": -1.184, "largest_force_left_eV_per_angstrom": 0.332, "dopants": {"Dy": {"effective_coordination_number": 5.95, "oxygen_bond_angstrom": 2.316, "share_of_its_oxygens_on_Si": 0.33, "share_of_its_oxygens_on_Hf": 0.67}, "Y": {"effective_coordination_number": 5.29, "oxygen_bond_angstrom": 2.257, "share_of_its_oxygens_on_Si": 0.44, "share_of_its_oxygens_on_Hf": 0.61}}, "Si_O_Si_bridges": 42, "oxygens_on_one_Si": 12, "O_O_bonds": 0}, "structure_from_the_learned_potentials": {"cell_angstrom": [10.5, 10.5, 29.0], "elements": "Si O O O O O O O O O Si Si O Si O O O O O Si O O Si Si Si O O Si O O O O O Si Si Si Si O O O Si O Si O O Si O Si O O O O O O O Si Si O O Si O Si Si O O Si O O O O O Si Hf Hf O Hf Hf O O O Hf O Hf O O O O O O O O O O O Hf Hf O O O O O O O O O O O Hf O O O Hf O Hf Hf O Hf O O Hf O Hf Hf O O Hf O O Hf O O Hf Hf O Hf O O O Hf O Hf O O Hf Dy O Y Y O Y O O O O O O O O Dy O Y Dy O Dy", "tags": "01001000000011111010000110011010001111010101011010101011001001100001111011121212221222222221112211222112122112121211121212221112211121211112122111111111111111111111", "positions_angstrom": [[1.001, 0.464, 6.239], [0.756, 9.082, 9.896], [0.733, 9.462, 5.613], [10.414, 1.648, 5.898], [3.682, 3.278, 12.071], [9.079, 9.995, 8.577], [3.467, 5.588, 7.452], [7.79, 6.24, 5.251], [2.524, 7.428, 5.626], [0.857, 7.606, 7.564], [3.625, 1.691, 6.703], [9.263, 5.832, 5.834], [4.785, 4.735, 13.844], [4.392, 8.276, 10.492], [9.626, 2.387, 12.207], [5.439, 4.543, 10.602], [7.183, 6.532, 11.507], [1.061, 4.887, 7.801], [9.576, 10.25, 12.422], [0.24, 6.236, 8.194], [2.949, 3.075, 7.19], [9.174, 3.035, 7.931], [0.988, 7.881, 5.962], [6.947, 5.05, 10.959], [3.302, 4.137, 13.505], [4.939, 6.402, 5.303], [7.831, 2.153, 5.873], [10.474, 0.991, 11.883], [0.482, 6.501, 9.797], [4.55, 7.909, 7.383], [4.786, 1.978, 10.082], [6.599, 3.22, 7.931], [0.977, 0.293, 7.845], [2.572, 4.368, 8.064], [8.088, 2.573, 11.789], [0.092, 10.344, 9.13], [1.25, 7.729, 10.599], [7.388, 9.014, 10.452], [10.41, 6.859, 5.242], [5.203, 8.245, 11.917], [3.802, 6.824, 6.418], [7.872, 2.358, 10.178], [9.294, 2.764, 6.307], [7.866, 4.846, 9.623], [5.089, 1.95, 6.035], [6.846, 8.109, 11.714], [3.032, 4.035, 9.592], [7.906, 3.385, 8.908], [3.09, 2.841, 14.513], [3.947, 0.714, 7.936], [2.864, 9.366, 14.398], [9.305, 6.053, 7.458], [0.063, 1.006, 10.238], [6.349, 5.993, 7.413], [1.389, 1.077, 12.596], [4.225, 3.457, 10.531], [7.565, 9.588, 8.907], [6.233, 4.165, 5.476], [7.614, 7.005, 15.798], [6.339, 5.727, 5.806], [6.504, 0.295, 8.681], [4.956, 0.603, 9.183], [7.413, 8.23, 16.794], [2.498, 0.951, 5.791], [7.126, 8.416, 7.888], [6.422, 2.822, 6.344], [9.533, 4.225, 5.582], [7.512, 4.071, 12.137], [5.377, 7.282, 9.637], [2.122, 5.174, 13.505], [4.417, 9.813, 10.007], [5.906, 7.376, 8.118], [1.797, 3.332, 19.473], [8.721, 8.964, 19.524], [7.225, 4.562, 20.132], [8.768, 7.075, 23.33], [5.23, 8.617, 19.547], [1.764, 8.329, 21.745], [3.485, 9.614, 20.059], [1.768, 0.355, 21.94], [3.517, 9.741, 22.229], [5.267, 8.329, 21.747], [3.74, 6.86, 17.463], [0.02, 5.925, 23.753], [3.517, 3.118, 23.7], [8.767, 5.603, 21.944], [0.017, 8.365, 23.702], [5.266, 3.079, 21.744], [7.013, 3.117, 23.7], [7.017, 8.368, 23.705], [3.518, 0.678, 23.754], [6.894, 8.009, 18.316], [5.679, 2.974, 15.668], [9.647, 9.82, 15.042], [3.518, 4.49, 22.229], [0.017, 9.74, 22.232], [10.319, 4.199, 19.999], [8.758, 0.52, 18.743], [0.018, 3.117, 23.698], [7.016, 0.678, 23.758], [1.768, 3.08, 21.744], [6.916, 9.618, 20.182], [7.598, 8.507, 13.077], [3.518, 5.928, 23.756], [5.379, 0.259, 14.211], [8.766, 8.33, 21.747], [5.269, 0.354, 21.94], [9.703, 0.291, 16.783], [6.576, 9.35, 15.992], [5.266, 5.604, 21.941], [1.873, 7.01, 17.886], [7.017, 9.74, 22.234], [1.703, 3.772, 17.536], [1.769, 7.075, 23.327], [7.231, 2.819, 16.928], [0.039, 9.607, 20.155], [0.177, 7.49, 17.107], [8.766, 0.353, 21.945], [7.996, 1.172, 16.101], [5.268, 1.825, 23.328], [4.772, 6.683, 19.254], [8.767, 1.826, 23.329], [5.267, 7.075, 23.33], [7.016, 5.928, 23.754], [2.777, 1.659, 18.852], [4.484, 9.578, 15.639], [0.521, 1.634, 19.793], [0.018, 0.678, 23.754], [1.768, 1.827, 23.327], [0.888, 9.742, 17.619], [9.912, 5.651, 17.186], [1.771, 10.446, 19.311], [7.016, 4.491, 22.229], [9.44, 7.115, 19.185], [0.018, 4.491, 22.228], [5.653, 2.76, 18.321], [4.492, 4.997, 17.2], [0.94, 7.678, 12.188], [8.79, 5.266, 18.885], [1.77, 5.605, 21.937], [9.2, 2.163, 19.851], [3.513, 8.368, 23.699], [8.766, 3.079, 21.745], [5.433, 4.597, 19.145], [3.742, 2.706, 16.986], [8.176, 3.963, 15.548], [7.591, 10.497, 14.182], [5.314, 2.309, 13.666], [8.937, 8.803, 17.294], [10.34, 3.811, 16.165], [3.534, 0.696, 16.232], [4.365, 8.817, 17.666], [9.009, 3.14, 18.089], [4.186, 7.292, 15.514], [0.627, 7.382, 15.152], [3.516, 4.274, 19.97], [0.383, 1.691, 15.986], [2.903, 7.657, 10.557], [2.509, 7.281, 13.952], [7.047, 4.973, 17.718], [9.798, 8.348, 13.489], [6.235, 5.338, 15.525], [7.152, 1.604, 12.675], [1.914, 0.832, 14.624]]}, "structure_after_r2SCAN": {"cell_angstrom": [10.5, 10.5, 29.0], "elements": "Si O O O O O O O O O Si Si O Si O O O O O Si O O Si Si Si O O Si O O O O O Si Si Si Si O O O Si O Si O O Si O Si O O O O O O O Si Si O O Si O Si Si O O Si O O O O O Si Hf Hf O Hf Hf O O O Hf O Hf O O O O O O O O O O O Hf Hf O O O O O O O O O O O Hf O O O Hf O Hf Hf O Hf O O Hf O Hf Hf O O Hf O O Hf O O Hf Hf O Hf O O O Hf O Hf O O Hf Dy O Y Y O Y O O O O O O O O Dy O Y Dy O Dy", "tags": "01001000000011111010000110011010001111010101011010101011001001100001111011121212221222222221112211222112122112121211121212221112211121211112122111111111111111111111", "positions_angstrom": [[1.001, 0.464, 6.239], [0.768, 9.082, 9.886], [0.733, 9.462, 5.613], [10.414, 1.648, 5.898], [3.581, 3.231, 12.018], [9.079, 9.995, 8.577], [3.467, 5.588, 7.452], [7.79, 6.24, 5.251], [2.524, 7.428, 5.626], [0.857, 7.606, 7.564], [3.625, 1.691, 6.703], [9.263, 5.832, 5.834], [4.124, 5.2, 13.652], [4.397, 8.25, 10.472], [9.557, 2.237, 12.292], [5.472, 4.48, 10.662], [7.169, 6.537, 11.434], [1.061, 4.887, 7.801], [9.52, 10.122, 12.223], [0.24, 6.236, 8.194], [2.949, 3.075, 7.19], [9.174, 3.035, 7.931], [0.988, 7.881, 5.962], [6.982, 5.05, 10.923], [2.992, 4.055, 13.396], [4.939, 6.402, 5.303], [7.831, 2.153, 5.873], [10.453, 0.894, 11.863], [0.467, 6.502, 9.787], [4.55, 7.909, 7.383], [4.781, 1.958, 10.081], [6.599, 3.22, 7.931], [0.977, 0.293, 7.845], [2.572, 4.368, 8.064], [8.062, 2.616, 11.809], [0.094, 10.347, 9.133], [1.261, 7.72, 10.572], [7.35, 9.025, 10.434], [10.41, 6.859, 5.242], [5.2, 8.182, 11.892], [3.802, 6.824, 6.418], [7.907, 2.389, 10.185], [9.294, 2.764, 6.307], [7.85, 4.868, 9.556], [5.089, 1.95, 6.035], [6.851, 8.098, 11.692], [3.061, 4.055, 9.58], [7.906, 3.385, 8.908], [2.995, 2.786, 14.412], [3.947, 0.714, 7.936], [2.954, 9.094, 14.28], [9.305, 6.053, 7.458], [0.102, 1.026, 10.223], [6.349, 5.993, 7.413], [1.35, 0.922, 12.626], [4.23, 3.439, 10.527], [7.565, 9.588, 8.907], [6.233, 4.165, 5.476], [7.826, 6.981, 15.456], [6.339, 5.727, 5.806], [6.504, 0.295, 8.681], [4.956, 0.589, 9.182], [7.644, 8.208, 16.461], [2.498, 0.951, 5.791], [7.126, 8.416, 7.888], [6.422, 2.822, 6.344], [9.533, 4.225, 5.582], [7.681, 4.172, 12.093], [5.364, 7.244, 9.617], [1.58, 4.809, 13.551], [4.425, 9.794, 10.004], [5.906, 7.376, 8.118], [1.928, 3.361, 19.041], [8.886, 8.919, 19.173], [7.353, 4.611, 19.729], [8.942, 7.098, 22.923], [5.42, 8.661, 19.186], [1.938, 8.352, 21.339], [3.684, 9.668, 19.672], [1.941, 0.377, 21.534], [3.69, 9.764, 21.823], [5.44, 8.352, 21.341], [3.903, 6.892, 17.213], [0.194, 5.948, 23.347], [3.69, 3.141, 23.294], [8.941, 5.625, 21.537], [0.191, 8.388, 23.296], [5.439, 3.101, 21.338], [7.186, 3.14, 23.293], [7.19, 8.39, 23.298], [3.692, 0.701, 23.347], [7.118, 7.983, 17.982], [5.789, 3.18, 15.104], [10.052, 9.919, 14.754], [3.691, 4.513, 21.822], [0.191, 9.762, 21.825], [10.479, 4.184, 19.59], [8.926, 0.438, 18.436], [0.191, 3.139, 23.292], [7.19, 0.7, 23.352], [1.941, 3.102, 21.338], [7.092, 9.651, 19.791], [7.66, 8.45, 13.011], [3.691, 5.95, 23.35], [5.596, -0.153, 13.685], [8.94, 8.352, 21.341], [5.442, 0.376, 21.533], [9.815, 0.393, 16.522], [6.815, 9.356, 15.701], [5.44, 5.627, 21.534], [2.047, 7.122, 17.638], [7.19, 9.763, 21.827], [1.926, 3.846, 17.136], [1.942, 7.097, 22.921], [7.438, 2.953, 16.368], [0.231, 9.564, 19.72], [0.275, 7.331, 16.916], [8.94, 0.376, 21.538], [8.106, 1.17, 15.742], [5.441, 1.848, 22.921], [4.962, 6.714, 18.908], [8.94, 1.848, 22.922], [5.44, 7.098, 22.923], [7.189, 5.951, 23.347], [2.937, 1.681, 18.388], [4.736, 9.413, 15.262], [0.683, 1.642, 19.369], [0.191, 0.7, 23.348], [1.942, 1.849, 22.921], [1.186, 9.987, 17.137], [10.155, 5.468, 16.844], [1.946, 10.486, 18.915], [7.189, 4.513, 21.822], [9.61, 7.046, 18.74], [0.192, 4.513, 21.822], [5.795, 2.802, 17.829], [4.601, 5.028, 16.846], [0.997, 7.598, 12.155], [8.917, 5.168, 18.45], [1.943, 5.627, 21.531], [9.333, 2.098, 19.511], [3.687, 8.391, 23.293], [8.94, 3.102, 21.339], [5.584, 4.556, 18.737], [3.88, 2.753, 16.621], [8.525, 3.954, 15.099], [7.789, 10.561, 13.838], [4.964, 1.842, 13.584], [9.179, 8.8, 16.914], [10.748, 3.965, 15.377], [3.964, 0.76, 15.56], [4.536, 8.854, 17.316], [8.934, 3.064, 17.844], [4.55, 7.235, 15.273], [0.742, 7.207, 14.958], [3.673, 4.282, 19.557], [0.443, 1.829, 15.761], [2.909, 7.629, 10.5], [2.633, 7.01, 13.794], [7.17, 5.0, 17.242], [9.845, 8.183, 13.482], [6.121, 5.473, 15.152], [6.979, 1.728, 12.584], [1.83, 0.475, 14.651]]}, "notes_on_the_results": {"known_limit": "Where our DFT code holds a lanthanide's 4f shell in the core, it uses pslibrary's PAW files with an added f projector. That projector was set by agreement with VASP, so a repeat in VASP isn't wholly independent. "}, "run_times": ["melt and quench of 2 cells with the learned potential PET-MAD, 64 runs (164 atoms): 2,441 to 5,552 s each on 4 vCPUs (AMD EPYC, Intel Xeon).", "r²SCAN relaxation in our DFT code, 128 runs (164 atoms): 108 to 2,228 s each on 16 vCPUs (AMD EPYC, Intel Xeon).", "HSE06 single point in our DFT code, 4 runs (164 atoms): 458 to 1,429 s each on 16 vCPUs (AMD EPYC, Intel Xeon)."]}